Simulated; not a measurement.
{"formula": "Y2Mo3O12", "space_group": "Pba2", "property": "surface energy and band edges", "of": {"face": "(0 0 1)", "terminations": ["O, with Mo at 1.73 Å and O at 2.14 Å beneath it as cut", "O, with Mo at 1.75 Å and 2 O at 2.26 Å beneath it as cut"]}, "method": {"name": "r²SCAN on a slab, with HSE06 for the band edges that are marked so", "program": "dft", "known_error": "In our tests on ten faces, ionisation energies were on average 0.4 eV off in HSE06 and 0.8 in r²SCAN, and up to 1.1 and 1.7 too low (MgO), and seven faces' affinities 0.3 and 0.4 eV off on average, and up to 0.9 and 1.2; the surface energy is untested."}, "notes": ["The band edges are the crystal's own, and leave out the face's states in the gap, which either side may hold.", "The cut isn't flat, but goes round some atoms.", "The cut breaks 7.5 Y–O (2.29 to 2.30 Å) bonds per nm², for the two new faces together.", "The slab's two sides differ, so its energy and stress are their means, and any pair of numbers is in the order of the terminations.", "The slab is bare and stoichiometric. A learned potential (PET-OMat) chose its cut and starting positions, from which r²SCAN relaxed it, with its middle held. A reconstruction may have been missed.", "The remaining notes are on the crystal's structure and ground state.", "A real form can lie above another if it is made at high pressure or temperature. DFT can also misrank two forms, as r²SCAN puts rutile above anatase, and hcp Co above bcc.", "In a wide-gap oxide of Ti, V, Nb, Ta, Mo or W, the gap in r²SCAN is typically 0 to 15% below the measured edge of absorption, by our tests."], "caution": "The crystal's structure or ground state is in some doubt; see the notes after the results.", "structure": {"cell": {"a": 10.319, "b": 10.353, "c": 10.601}, "sites": [["Y", "4c", 0.0067, 0.1876, 0], ["Y", "4c", 0.1878, 0.5038, 0.4744], ["Mo", "4c", 0.0026, 0.7937, 0.38], ["Mo", "4c", 0.205, 0.5119, 0.0936], ["Mo", "4c", 0.2422, 0.7563, 0.7368], ["O", "4c", 0.0065, 0.3726, 0.4284], ["O", "4c", 0.0224, 0.1951, 0.2166], ["O", "4c", 0.1188, 0.1168, 0.4566], ["O", "4c", 0.1141, 0.3854, 0.0278], ["O", "4c", 0.122, 0.8291, 0.8306], ["O", "4c", 0.1279, 0.9945, 0.0476], ["O", "4c", 0.1446, 0.1807, 0.837], ["O", "4c", 0.1546, 0.665, 0.0419], ["O", "4c", 0.1589, 0.8475, 0.4185], ["O", "4c", 0.1695, 0.6421, 0.6363], ["O", "4c", 0.1823, 0.3746, 0.6427], ["O", "4c", 0.1921, 0.5105, 0.2583]], "relaxed_in": "r²SCAN", "starting_structure": "a measured one from the Crystallography Open Database", "slab": {"atoms": 136, "thickness_A": 21.2, "surface_cell": {"a": 10.32, "b": 10.35, "gamma": 90.0}}}, "values": {"mean_surface_energy_J_per_m2": 0.59, "ionisation_energy_eV": [9.16, 9.07], "electron_affinity_eV": [5.18, 5.09], "ionisation_energy_hse06_eV": [9.92, 9.83], "electron_affinity_hse06_eV": [4.88, 4.79], "filled_surface_states_above_valence_top_eV": 0.35, "mean_tensile_surface_stress_averaged_over_directions_N_per_m": 1.3, "outer_atoms_move_out_from_slab_middle_A": [{"O": 0.04}, {"O": 0.02}]}, "ground_state": {"method": "r²SCAN", "program": "dft", "energy_above_hull_meV_per_atom": 7, "magnetic_order": "none"}, "notes_on_the_results": {"notes": ["The remaining notes are on the crystal's structure and ground state.", "The crystal lies 7 meV per atom above another structure of this formula, one built by analogy with a form of Sm₂Mo₃O₁₂, in space group C2/c."]}, "run_times": {"this_property": ["The learned potential PET-OMat, first guess at the structure, which DFT may not use (68 atoms): 15 s on 4 vCPUs (Intel Xeon).", "The learned potential PET-OMat, screening and relaxations of candidate slabs, 5 runs: from 1.7 min (at most 128 atoms, 1 face) to 16 min (at most 200 atoms, 4 faces) on 16 vCPUs, summing to 31 min.", "r²SCAN single point, 11 runs: from 16 s (68 atoms, 12 k-points) to 64 s (136 atoms, 4 k-points, cell with vacuum) on 16 vCPUs (AMD EPYC), summing to 6.4 min.", "r²SCAN single point (68 atoms, 12 k-points): 84 s on 4 vCPUs (Intel Xeon).", "r²SCAN relaxation in a fixed cell, 6 runs (4 k-points, cell with vacuum): from 34 s (68 atoms, 6 steps) to 2.1 min (136 atoms, 7 steps) on 16 vCPUs, summing to 7.8 min.", "r²SCAN single point with band energies, 4 runs: from 15 s (68 atoms, 8 k-points, bands at 1 k-point) to 3.2 min (136 atoms, 4 k-points, bands at 12 k-points, cell with vacuum) on 16 vCPUs (AMD EPYC), summing to 8.9 min.", "r²SCAN single point with band energies (68 atoms, 4 k-points, bands at 1 k-point): 35 s on 4 vCPUs (AMD EPYC).", "HSE06 single point with band energies (68 atoms, 4 k-points, bands at 2 k-points): 37 s on 32 vCPUs (AMD EPYC).", "HSE06 single point, 2 runs (68 atoms, 4 k-points, cell with vacuum): 3.5 to 5.2 min each on 16 vCPUs.", "Together these used 17 vCPU-hours.", "These runs were for 3 cuts of its faces together."]}}